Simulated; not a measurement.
{"formula": "Tl3La2NpTe6", "space_group": "C2/m", "property": "band gap", "method": {"name": "HSE06, without phonons or spin–orbit coupling", "program": "dft", "known_error": "We have no test on such magnets, and in our tests on four magnetic dioxides of actinides HSE06 missed the measured gap by 0.3 eV on average."}, "notes": ["Whether the gap is direct is judged in the zone of the magnetic cell, which is twice as large as the crystal's primitive cell and folds its bands.", "Spin–orbit coupling, which is left out, splits a partly filled f shell, and may change this gap markedly.", "The remaining notes are on the crystal's structure and ground state.", "A partly filled 5f shell has several states in r²SCAN, and a calculation can end in one that is up to 0.1 eV per atom above the lowest, with another gap and another ranking of the magnetic orders.", "The ground state's moments on neptunium are the spins alone, without the orbital moments that spin–orbit coupling brings. The real moments on neptunium, and their order, may be quite different, or they may vanish.", "r²SCAN+rVV10 can choose the wrong magnetic order, or give one to a crystal that really has none."], "caution": "The crystal's structure or ground state is in some doubt; see the notes after the results.", "structure": {"cell": {"a": 7.969, "b": 13.801, "c": 8.458, "beta": 108.3}, "sites": [["Tl", "2a", 0, 0, 0], ["Tl", "4g", 0, 0.3322, 0], ["La", "4h", 0, 0.1665, 0.5], ["Np", "2d", 0, 0.5, 0.5], ["Te", "4i", 0.247, 0, 0.7248], ["Te", "8j", 0.2384, 0.3359, 0.7232]], "relaxed_in": "r²SCAN+rVV10", "starting_structure": "a calculated one from the Alexandria database"}, "values": {"band_gap_eV": 1.32, "gap_type": "direct", "least_direct_gap_eV": 1.32, "band_gap_with_spin_orbit_eV": null}, "ground_state": {"method": "r²SCAN+rVV10", "program": "dft", "energy_above_hull_meV_per_atom": 1, "band_gap_eV": 1.23, "band_gap_with_spin_orbit_eV": 1.03, "magnetic_order": "antiferromagnetic", "kind_of_order_is_decided_in_this_method": false}, "notes_on_the_results": {"notes": ["HSE06 with spin–orbit coupling isn't set up here for magnets. The change that the coupling makes in r²SCAN+rVV10 would leave a gap of 1.12 eV, but what it does to this partly filled shell there needn't hold in HSE06.", "The remaining notes are on the crystal's structure and ground state.", "The magnetic order is undecided, since the lowest states are too close to rank with confidence. The spins lie 8.0 Å or more apart and hardly couple, so they would be paramagnetic at all but the lowest temperatures.", "The gap depends on the order: in r²SCAN+rVV10 and on the same k-points, another state, with a net moment of 4.0 μB per formula unit, has a gap that is 0.07 eV narrower.", "The ground state's band edges weren't searched for again with spin–orbit coupling, so its gap with that may be too wide."]}, "run_times": {"this_property": ["HSE06 single point with band energies, 2 runs (24 atoms, 8 k-points, bands at 3 k-points, spin-polarised): 49 to 65 min each on 32 vCPUs (Intel Xeon).", "PBEsol+U single point, 2 runs (24 atoms, 4 k-points, spin-polarised): 42 to 84 s each on 4 vCPUs (Intel Xeon).", "PBEsol+U search for the lowest filling of the orbitals (24 atoms, 4 k-points, spin-polarised, light settings): 4.0 min on 4 vCPUs (Intel Xeon).", "Together these used 61 vCPU-hours."]}}